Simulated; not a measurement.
{"formula": "BaScO2F", "space_group": "P4/mmm", "property": "lattice thermal conductivity", "of": {"temperature_K": 300}, "method": {"name": "harmonic phonons by finite displacements in r²SCAN", "program": "Our DFT code for the forces and phonopy 4.13 for the interpolation, with our own scripts for the force constants and sums", "known_error": "In our tests of r²SCAN, 11 of 136 crystals with a measured structure had an imaginary mode, and in 7 crystals whose lowest mode was at 20i to 73i cm⁻¹, VASP's lay within 9 cm⁻¹ of it."}, "notes": ["The remaining notes are on the crystal's structure and ground state.", "The gap in r²SCAN is typically 20 to 30% too narrow, by our tests."], "caution": "Some of these results are doubtful; see the notes after them.", "values": {"conductivity_W_per_m_K": null}, "structure": {"cell": {"a": 4.164, "c": 4.161}, "sites": [["Ba", "1a", 0, 0, 0], ["Sc", "1d", 0.5, 0.5, 0.5], ["O", "2e", 0, 0.5, 0.5], ["F", "1c", 0.5, 0.5, 0]], "relaxed_in": "r²SCAN", "starting_structure": "a calculated one from the Alexandria database"}, "ground_state": {"method": "r²SCAN", "program": "our DFT code", "energy_above_hull_meV_per_atom": 75, "magnetic_order": "none"}, "notes_on_the_results": {"notes": ["No conductivity was calculated, since the Boltzmann equation needs every phonon to be real.", "There are imaginary modes at 1 of the 24 wavevectors that were calculated. The lowest calculated mode is 68i cm⁻¹ at A. It has 45% of its kinetic energy on O, 45% on F and 11% on Ba. F moves furthest. So the crystal would distort at 0 K, unless zero-point motion prevents it. Heat can make such a structure stable, which harmonic phonons can't show."]}, "run_times": {"this_property": ["Our DFT code, r²SCAN single point, 59 runs: from 6 s (5 atoms, 128 k-points) to 40 s (20 atoms, 32 k-points) on 4 vCPUs, summing to 19 min.", "Our DFT code, r²SCAN single point, 36 runs (40 atoms, 16 k-points): 6 to 53 s each on 16 vCPUs (AMD EPYC), summing to 8.2 min.", "Our DFT code, r²SCAN DFPT permittivity and Born charges with their ground state (5 atoms, 128 k-points, further k-points of its own for the field's response): 20 s on 4 vCPUs (Intel Xeon).", "phonopy, phonon spectrum and thermal properties from given force constants (5 atoms): 2 s on 4 vCPUs (Intel Xeon).", "phonopy, phonon density of states from given force constants (5 atoms): 2 s on 4 vCPUs (Intel Xeon).", "Together these used 3.5 vCPU-hours."]}}